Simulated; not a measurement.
{"formula": "GaAlP2", "space_group": "I-42d", "property": "Pockels effect", "method": {"name": "r²SCAN perturbation theory for χ⁽²⁾, the Raman tensors, the Born charges and the vibrations at Γ, in a clamped cell at 0 K and at low optical frequency", "program": "The DFT code, with our own scripts for combining those by Veithen, Gonze and Ghosez's formula", "known_error": "In our tests on ten bulk crystals with gaps over 1.5 eV in r²SCAN, a main entry was typically 16% from the measured one and 0.6 to 1.3 times it, but three or four times off against films of AlN and GaN, and other entries were rougher."}, "notes": ["r is in Voigt's notation, with x, y and z along a, b and c. Symmetry gives the entries that aren't listed, and all change sign in the inverted crystal.", "Each largest value is over all polarisations of the light and directions of the field. The field's sense, which isn't given, is the one that makes r positive, and its parts' signs follow that.", "A field E changes the refractive index n by −n³rE/2.", "The remaining notes are on the crystal's structure and ground state.", "The gap in r²SCAN is typically 20 to 30% too narrow, by our tests."], "values": {"largest_r_pm_per_V": 1.29, "largest_n3r_pm_per_V": 30.8, "largest_n3r_over_the_permittivity_along_the_field_pm_per_V": 2.96, "of_the_largest_r": {"light_polarised": "at θ = 55° from z and φ = 45° from x", "field": "at θ = 55° from z and φ = 45° from x", "electrons_part_pm_per_V": 1.84, "ions_part_pm_per_V": -0.55, "clamped_permittivity_along_the_field": 10.4, "vibrations_that_give_most": [{"frequency_cm-1": 434, "part_pm_per_V": -0.16, "kinetic_energy": "52% on Al and 47% on P"}, {"frequency_cm-1": 369, "part_pm_per_V": -0.16, "kinetic_energy": "79% on P and 19% on Ga"}, {"frequency_cm-1": 352, "part_pm_per_V": -0.12, "kinetic_energy": "80% on P and 20% on Ga"}]}, "r_pm_per_V": {"r41": -1.12, "r63": -1.12}, "electrons_parts_pm_per_V": {"r41": -1.6, "r63": -1.6}, "ions_parts_pm_per_V": {"r41": 0.48, "r63": 0.48}, "refractive_indices_for_light_polarised": {"across c": 2.879, "along c": 2.879}}, "structure": {"cell": {"a": 5.465, "c": 10.935}, "sites": [["Ga", "4a", 0, 0, 0], ["Al", "4b", 0, 0, 0.5], ["P", "8d", 0.2496, 0.25, 0.125]], "relaxed_in": "r²SCAN", "starting_structure": "a calculated one from the Alexandria database"}, "ground_state": {"method": "r²SCAN", "program": "dft", "energy_above_hull_meV_per_atom": 4, "magnetic_order": "none"}, "notes_on_the_results": {"notes": ["The electrons' response keeps r²SCAN's own gap, which is about 1.9 eV on its k-mesh, though a mesh can miss the band edges. The cell is clamped, as above its acoustic resonances, so the part that a piezoelectric strain adds is left out.", "The product n³r is largest for about the same light and field as r.", "The ratio of n³r to the clamped permittivity along the field is largest for about the same light and field as r."]}, "run_times": {"this_property": ["r²SCAN DFPT Raman tensors and χ⁽²⁾ with their ground state (8 atoms, 5×5×5 k-mesh, 8×8×8 k-mesh for the density and further k-points of its own for the field's response): 97 s on 16 vCPUs (AMD EPYC).", "r²SCAN DFPT Γ-point phonons, permittivity and Born charges with their ground state (8 atoms, 5×5×5 k-mesh, further k-points of its own for the field's response): 27 s on 16 vCPUs (AMD EPYC).", "Together these used 33 vCPU-minutes."]}}